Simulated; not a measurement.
{"formula": "Mg3Fe4Mo6O24", "space_group": "P-1", "property": "band gap", "method": {"name": "HSE06, without phonons or spin–orbit coupling", "program": "dft", "known_error": "In our tests on 44 magnetic insulators of 3d metals, HSE06 missed the measured gap, mostly an edge of absorption, by 0.7 eV on average, and was usually too wide."}, "notes": ["Whether the gap is direct is judged in the zone of the magnetic cell, which is twice as large as the crystal's primitive cell and folds its bands.", "An atomic sphere holds only a third to three quarters of a 4d or 5d ion's spin.", "The remaining notes are on the crystal's structure and ground state.", "The gap in r²SCAN+U may be too narrow, but a U on Mo or W can also open a gap in a crystal that is really a metal.", "r²SCAN+U can choose the wrong magnetic order, or give one to a crystal that really has none."], "caution": "Some of these results are doubtful; see the notes after them.", "values": {"band_gap_eV": 1.92, "gap_type": "direct", "least_direct_gap_eV": 1.92, "sizes_of_the_largest_moments_within_atomic_spheres_μB": {"Fe": 3.38, "Mo": 0.46}}, "structure": {"cell": {"a": 7.327, "b": 7.96, "c": 9.145, "alpha": 103.52, "beta": 104.39, "gamma": 101.13}, "sites": [["Mg", "1a", 0, 0, 0], ["Mg", "2i", 0.2529, 0.7983, 0.2247], ["Fe", "2i", 0.0675, 0.7026, 0.499], ["Fe", "2i", 0.3991, 0.4495, 0.1212], ["Mo", "2i", 0.091, 0.5675, 0.8629], ["Mo", "2i", 0.2351, 0.1795, 0.7728], ["Mo", "2i", 0.4043, 0.2576, 0.438], ["O", "2i", 0.0023, 0.2595, 0.7211], ["O", "2i", 0.0397, 0.5785, 0.6582], ["O", "2i", 0.1288, 0.7983, 0.9847], ["O", "2i", 0.1544, 0.5254, 0.1117], ["O", "2i", 0.1537, 0.9578, 0.6595], ["O", "2i", 0.2286, 0.1706, 0.9662], ["O", "2i", 0.2389, 0.2713, 0.5526], ["O", "2i", 0.2791, 0.0628, 0.2776], ["O", "2i", 0.326, 0.4958, 0.8849], ["O", "2i", 0.3669, 0.7728, 0.4645], ["O", "2i", 0.4344, 0.4274, 0.3442], ["O", "2i", 0.4919, 0.2391, 0.7987]], "relaxed_in": "r²SCAN+U (U = 2.5 eV on Fe and 2.7 eV on Mo)", "starting_structure": "a calculated one from the Materials Project"}, "ground_state": {"method": "r²SCAN+U", "program": "dft", "energy_above_hull_meV_per_atom": 75, "band_gap_eV": 1.53, "magnetic_order": "antiferromagnetic"}, "notes_on_the_results": {"notes": ["HSE06 can hold up moments and open a false gap in a compound of a 4d or 5d metal that is really a metal, as many ruthenates and molybdates are.", "The remaining notes are on the crystal's structure and ground state.", "The crystal's relaxation moved far from the starting structure.", "A U works against bonds between atoms of Mo or W, and favours moments in their place. In this crystal, atoms of Mo or W have moments, and their polyhedra share edges or faces. Not all such neighbours really bond. But if these do, their moments, their couplings and the gap may be false, and a form with shorter bonds may be more stable. An oxide may also seem much more stable than it is: of 36 with such moments, the U lowered the energy above the hull in 28, and by over 100 meV per atom in 11."]}, "run_times": {"this_property": ["HSE06 single point, 2 runs (74 atoms, 6 k-points, spin-polarised): 2.2 to 2.7 min each on 32 vCPUs (Intel Xeon).", "PBEsol+U single point, 2 runs (74 atoms, 4 k-points, spin-polarised): 11 to 14 s each on 16 vCPUs.", "PBEsol+U search for the lowest filling of the orbitals (74 atoms, 4 k-points, spin-polarised, light settings): 7.4 min on 16 vCPUs (AMD EPYC).", "Together these used 4.7 vCPU-hours."]}}